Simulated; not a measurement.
{"formula": "Sr2Rh3PtSn4", "space_group": "P-4m2", "property": "relaxed structure and formation energy", "method": {"name": "r²SCAN", "program": "our DFT code", "known_error": "On alloys and other crystals with few anions or none in our tests, it missed measured formation enthalpies by 0.05 eV per atom and volumes by 1.5% on average. Its competing phases and elements may have used any of our builds. Put on one zero, their energies agreed within 0.13 meV per atom in nine of ten, but about one magnetic run in fifty ended in another state."}, "notes": ["A learned potential took the relaxation's first steps, and DFT finished it. No distortion of lower symmetry was looked for, except any that an order of spins or orbitals brings, so the crystal may be unstable against one.", "The values with spin–orbit coupling rest on a further run, with no atom moved. All the others leave it out. In our tests on six compounds, our DFT code and VASP differed by 0.01 eV per atom on average in the coupling's effect on the formation energy.", "The hull is built from a list of measured and predicted phases of these elements, in the same method. Most of those were relaxed by a learned potential and then loosely by DFT, which in a few left the potential's cell as it was.", "In our tests the cohesive energies of 22 transition metals missed by 0.4 eV per atom on average, and a compound carries its elements' errors in proportion.", "The states at the Fermi level are averaged over about 0.1 eV.", "A label such as Rh1 counts that element's sites, in the structure's order.", "The formation energy is relative to fcc Sr (ferromagnetic in r²SCAN, unlike the real metal; the moments lower that metal by about 8 meV per Sr atom), fcc Rh, fcc Pt and grey Sn.", "Our list of phases has no other structure of this formula, so none was compared.", "r²SCAN puts grey tin, the reference for Sn, about 0.1 eV per atom too far below white tin, the metal (against the real difference in Mehl et al., arXiv:2010.07168). So a metal's formation energy can be about 0.1 eV too high for each Sn atom, as our fit to measured intermetallics also finds, with a wide scatter. That changes its energy above the hull only where elemental Sn is a competing phase."], "caution": "Some of these results are doubtful; see the notes after them.", "values": {"formation_energy_eV_per_atom": -0.697, "energy_above_hull_meV_per_atom": 39, "cohesive_energy_eV_per_atom": 4.56, "band_gap_eV": 0.0, "states_at_fermi_level_per_eV_per_atom": 0.71, "unenhanced_sommerfeld_coefficient_mJ_per_K2_per_mol_of_atoms": 1.67, "density_g_per_cm3": 8.52, "volume_Å3_per_atom": 22.48, "magnetic_order": "none", "formation_energy_with_spin_orbit_eV_per_atom": -0.687, "band_gap_with_spin_orbit_eV": 0.0, "states_at_fermi_level_with_spin_orbit_per_eV_per_atom": 0.72, "dimensions_of_bonding": 3, "is_polar": false, "nearest_neighbours_Å": {"Rh–Sn": 2.62, "Pt–Sn": 2.66, "Sr–Rh": 3.46}, "neighbours": {"Sr": "6 Rh (2 at 3.46 and 4 at 3.54 Å), 2 Pt at 3.46 Å and 8 Sn (4 at 3.49 and 4 at 3.55 Å) [1 more Sn at 3.90 Å]", "Rh1": "4 Sn at 2.66 Å, 4 Pt at 3.26 Å and 4 Sr at 3.46 Å", "Rh2": "5 Sn (1 at 2.62 and 4 at 2.67 Å) and 4 Sr at 3.54 Å", "Pt": "4 Sn at 2.66 Å, 4 Rh at 3.26 Å and 4 Sr at 3.46 Å", "Sn1 and Sn2": "4 Rh at 2.67 Å, 4 Sn at 3.26 Å and 4 Sr at 3.55 Å [distorted cuboctahedron]", "Sn3": "3 Rh (1 at 2.62 and 2 at 2.66 Å), 2 Pt at 2.66 Å and 4 Sr at 3.49 Å [1 more Sr at 3.90 Å]"}, "lowest_mixture_of_other_formulas": [{"formula": "SrRh2Sn2", "space_group": "P4/nmm", "share_of_atoms": 0.5, "formation_energy_eV_per_atom": -0.679, "structure_is_from": "OQMD"}, {"formula": "SrRhPtSn2", "space_group": "P4/nmm", "share_of_atoms": 0.5, "formation_energy_eV_per_atom": -0.795, "structure_is_from": "OQMD"}], "energy_above_that_mixture_meV_per_atom": 39}, "structure": {"cell": {"a": 4.616, "c": 10.552}, "sites": [["Sr", "2g", 0, 0.5, 0.2439], ["Rh", "1a", 0, 0, 0], ["Rh", "2g", 0, 0.5, 0.6266], ["Pt", "1b", 0.5, 0.5, 0], ["Sn", "1c", 0.5, 0.5, 0.5], ["Sn", "1d", 0, 0, 0.5], ["Sn", "2g", 0, 0.5, 0.8744]], "relaxed_in": "r²SCAN", "before_relaxation": {"source": "a calculated one from the Alexandria database", "space_group": "P-4m2", "cell": {"a": 4.65, "c": 10.631}, "sites": [["Sr", "2g", 0, 0.5, 0.2432], ["Rh", "1a", 0, 0, 0], ["Rh", "2g", 0, 0.5, 0.626], ["Pt", "1b", 0.5, 0.5, 0], ["Sn", "1c", 0.5, 0.5, 0.5], ["Sn", "1d", 0, 0, 0.5], ["Sn", "2g", 0, 0.5, 0.8737]]}}, "notes_on_the_results": {"notes": ["In a separate calculation of its elastic constants at 0 K, a strain lowered the structure's energy, so it came out mechanically unstable. These values are for it undistorted.", "No lower state came from starting with parallel or opposed spins."]}, "run_times": {"relaxation_and_ground_state": ["The learned potential PET-MAD, first guess at the structure, which DFT may not use (10 atoms): 17 s on 4 vCPUs (AMD EPYC).", "Our DFT code, r²SCAN single point, 8 runs: from 15 s (10 atoms, 144 k-points, light settings) to 43 s (20 atoms, 72 k-points, spin-polarised, light settings) on 4 vCPUs (AMD EPYC), summing to 3.6 min.", "Our DFT code, r²SCAN single point (20 atoms, 72 k-points, spin-polarised, light settings): 28 s on 16 vCPUs (AMD EPYC).", "Our DFT code, r²SCAN relaxation (10 atoms, 192 k-points, 5 steps): 15 s on 16 vCPUs (AMD EPYC).", "Our DFT code, r²SCAN single point with band energies (10 atoms, 196 k-points, bands at 121 k-points): 18 s on 16 vCPUs (AMD EPYC).", "Our DFT code, r²SCAN single point with density of states (10 atoms, 147 k-points, 1,176-point k-mesh for the density of states): 17 s on 16 vCPUs (AMD EPYC).", "Our DFT code, r²SCAN+SOC single point with density of states (10 atoms, 147 k-points, 1,176-point k-mesh for the density of states): 53 s on 16 vCPUs (AMD EPYC).", "Together these used 51 vCPU-minutes."]}}